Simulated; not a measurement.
{"formula": "YV6Sn4", "space_group": "R-3m", "property": "electric field gradients and quadrupole couplings", "method": {"name": "r²SCAN", "program": "dft", "known_error": "In our tests on 74 crystals, none a known magnet or with a U, 83 quadrupole couplings lay typically 10% from the measured ones, but small ones can be far off, and in four salts with nearly degenerate d orbitals Fe's Mössbauer splittings were mostly 1.6 to 3 times too large."}, "notes": ["The gradients are for atoms at rest. Vzz is the tensor's principal value of largest size. A coupling is the size of eQVzz/h, for the isotope's tabulated quadrupole moment Q (Stone, IAEA, INDC(NDS)-0833, 2021). A site's number counts its element's sites in the structure's order.", "Spin–orbit coupling is left out, which can move the gradients at and beside Sn. In our tests it moved some heavy elements' by next to nothing, and Bi's in Bi₂Se₃ by over half.", "The gradients are those of the magnetic state, whose order, uneven filling of the orbitals or slight distortion can give a site a gradient or an asymmetry that the structure's symmetry forbids. Where it makes a site's atoms differ, the largest is given. An NQR line leaves out the hyperfine field of that order, which would split it.", "The remaining notes are on the crystal's structure and ground state.", "r²SCAN can give a metal moments that are too large, or that the real one lacks, and can choose the wrong order."], "caution": "Some of these results are doubtful; see the notes after them.", "values": {"sites": {"Y": {"Vzz_1e21_V_per_m2": -4.18, "asymmetry": 0.02}, "V": {"Vzz_1e21_V_per_m2": -4.55, "asymmetry": 0.52, "Vzz_axis": "at right angles to c", "isotope": "51V", "quadrupole_coupling_size_MHz": 5.72, "highest_NQR_line_MHz": 1.19}, "Sn1": {"Vzz_1e21_V_per_m2": -6.84, "asymmetry": 0.03}, "Sn2": {"Vzz_1e21_V_per_m2": -16.9, "asymmetry": 0.16}}}, "structure": {"cell": {"a": 5.574, "c": 22.106}, "sites": [["Y", "3a", 0, 0, 0], ["V", "18h", 0.1514, 0.8486, 0.4393], ["Sn", "6c", 0, 0, 0.1315], ["Sn", "6c", 0, 0, 0.3292]], "relaxed_in": "r²SCAN", "starting_structure": "a calculated one from the Open Quantum Materials Database"}, "ground_state": {"method": "r²SCAN", "program": "dft", "energy_above_hull_meV_per_atom": 35, "magnetic_order": "antiferromagnetic", "kind_of_order_is_decided_in_this_method": false}, "notes_on_the_results": {"notes": ["By Löwdin's projections, V's d orbitals hold 3.99 electrons, and dxy + dx²−y² − (dxz + dyz)/2 − dz² is −0.19, with z along the axis of Vzz. These counts move charge from anions to cations, so they compare only between sites with like neighbours, and to about 0.03 electron. A positive imbalance makes Vzz more positive, but uneven p orbitals, which aren't counted, often outweigh it.", "At Y, Sn1 and Sn2, a coarser mesh of k-points may change the gradient by up to a quarter, or by 0.04 × 10²¹ V/m² where it is small.", "The remaining notes are on the crystal's structure and ground state.", "The magnetic order is undecided, since the lowest states are too close to rank with confidence.", "In its magnetic order, a distortion strains the crystal by up to 1.0% and shifts atoms by up to 0.08 Å, which is averaged out in the structure that is given."]}, "run_times": {"this_property": ["r²SCAN single point with electric field gradients, 2 runs (11 atoms, spin-polarised): 88 s (450 k-points) and 3.4 min (980 k-points) on 16 vCPUs (AMD EPYC).", "r²SCAN single point (11 atoms, 450 k-points, spin-polarised): 1.8 min on 16 vCPUs (AMD EPYC).", "Together these used 1.8 vCPU-hours."]}}